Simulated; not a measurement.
{"formula": "Bi2P4O13", "space_group": "C2/c", "property": "point defect", "of": {"defect": "interstitial Li"}, "method": {"name": "HSE06 supercell at one k-point, with the atoms held where r²SCAN left them after a search in PBEsol, and corrected for its size", "program": "VASP 6.6.1, with our DFT code for the band gap and the permittivities, and pydefect 0.10.1 for the correction"}, "notes": ["Charges from +1 to −3 were calculated, in a supercell of 114 atoms whose images lie 12.0 Å apart. There, at one mean-value k-point, away from Γ, VASP relaxed twelve defect structures with PBEsol, and then, with r²SCAN, the best at each charge that the defect held. A relaxation stops, often at its first step in the second functional, once it is predicted to gain under 4 meV more in the first or 8 meV in the second, and that gain is counted. One that runs out of steps may have up to 50 meV left. The size correction (after Kumagai and Oba) uses a static permittivity of 10.0 to 17.5 by axis.", "Only its likeliest places were calculated, so a lower one may have been missed. Only the nearest neighbours are listed, so longer bonds may be left out.", "In such a compound of Bi, HSE06's gap may be too wide as well as too narrow, and the levels' depths err with it.", "The remaining notes are on the crystal's structure and ground state.", "With spin–orbit coupling a gap in r²SCAN is usually too narrow, so it needn't be nearer the real one than the gap without."], "caution": "Some of these results are doubtful; see the notes after them.", "structure": {"cell": {"a": 12.035, "b": 6.906, "c": 13.291, "beta": 106.4}, "sites": [["Bi", "8f", 0.1963, -0.0003, 0.0597], ["P", "8f", 0.0105, 0.3569, 0.3632], ["P", "8f", 0.2303, 0.4942, 0.1592], ["O", "4e", 0, 0.267, 0.25], ["O", "8f", 0.0018, 0.1941, 0.4343], ["O", "8f", 0.0966, 0.4994, 0.1569], ["O", "8f", 0.112, 0.4926, 0.3935], ["O", "8f", 0.1999, 0.0061, 0.7272], ["O", "8f", 0.2476, 0.1802, 0.9025], ["O", "8f", 0.249, 0.3276, 0.5988]], "relaxed_in": "r²SCAN", "starting_structure": "a measured one from the Crystallography Open Database"}, "values": {"host_band_gap_eV": 6.33, "stable_charges": null, "transition_levels": [{"charges": "+1/0", "above_valence_band_eV": 4.74, "below_conduction_band_eV": 1.59}]}, "ground_state": {"method": "r²SCAN", "program": "our DFT code", "energy_above_hull_meV_per_atom": 0, "magnetic_order": "none"}, "notes_on_the_results": {"notes": ["VASP then ran HSE06 on five of the defect's structures and on the perfect cell, with the atoms held. Those are the states that were stable in r²SCAN or might become so, and the hybrid hasn't tested any other charge. The valence-band top is the perfect cell's highest level, moved by r²SCAN's step from its k-point to the true top, and the gap of 6.3 eV is HSE06's by our DFT code. These values leave out spin–orbit coupling, which narrows the ground state's gap by 1.00 eV.", "The study in r²SCAN has these doubts. The closed shell at a charge of −1 came out unstable beside a stable open one, from whose structure it wasn't started. So a lower form or spin of it may have been missed, and its energy and levels aren't settled. A charge more negative than 0 would be unusual for this defect, and isn't counted. Whether a charge more negative than −1 is stable isn't known, since that turns on an energy that this method can't give. The hybrid ran only on its structures, so a level beside a charge of −1 and −3 isn't settled here either.", "As the Fermi level rises through the gap, the defect's charge seems to go from +1 to 0, then −3. (+1/0) lies 4.74 eV above the valence-band top and 1.59 eV below the conduction-band bottom. (0/−3) isn't settled, and came out 5.53 eV above the valence-band top and 0.80 eV below the conduction-band bottom. It takes more than one electron at once (negative U), and there the charge −1 lies 0.50 eV higher and −2 lies 0.09 eV higher.", "Counting from the valence-band top, the study from r²SCAN's energies, in the same gap, has (+1/0) at 4.78 eV; (0/−3) at 5.53 eV. Not all of that study's levels are settled.", "At a charge of +1, it has 4 O at 1.97 to 2.25 Å. At a charge of 0, with one unpaired electron and 88% of the atoms' spin on one Bi, it has 3 O at 1.84 to 2.05 Å, and one Bi atom has moved 0.9 Å away from it. At a charge of −3, it has 2 O at 1.86 to 2.19 Å, and one Bi atom has moved 1.6 Å off its site.", "At a charge of −3 the defect has more electrons than its kind usually holds. The extra electrons may be trapped on the host's atoms beside it, and no run shows whether they would be lower if trapped far away.", "The remaining notes are on the crystal's structure and ground state.", "Without spin–orbit coupling, a wide gap in r²SCAN of an oxide of Bi is typically within about 10% of the measured edge of absorption."], "on_the_method": {"known_error": "This sort of defect wasn't checked systematically, but donors' levels deeper than 0.1 eV were 0.3 eV from measured ones on average, and anion vacancies' 0.5 eV."}}, "run_times": {"this_property": ["Our DFT code, r²SCAN single point (38 atoms, 24 k-points): 23 s on 4 vCPUs (AMD EPYC).", "Our DFT code, r²SCAN single point (38 atoms, 72 k-points): 15 s on 16 vCPUs (AMD EPYC).", "Our DFT code, HSE06 single point with band energies (38 atoms, 15 k-points, bands at 5 k-points): 4.8 min on 16 vCPUs (AMD EPYC).", "Our DFT code, r²SCAN single point with band energies (38 atoms, 50 k-points, bands at 4 k-points): 34 s on 4 vCPUs (Intel Xeon 6975P-C).", "Our DFT code, r²SCAN DFPT Γ-point phonons, permittivity and Born charges with their ground state (38 atoms, 24 k-points, further k-points of its own for the field's response): 2.4 min on 16 vCPUs (AMD EPYC).", "pydefect, finite-size charge corrections, 18 runs: 2 to 4 s each on 4 vCPUs, summing to 39 s.", "Its runs, timed or not, include those on the perfect crystal, and the semilocal search for the defect's structures."]}}